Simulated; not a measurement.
{"formula": "NiRh3Pt4", "space_group": "I4/mmm", "property": "relaxed structure and formation energy", "method": {"name": "r²SCAN", "program": "dft", "known_error": "On magnetic metals in our tests, it missed measured formation enthalpies by 0.08 eV per atom and volumes by 2% on average. Its competing phases and elements may have used any of our builds. Put on one zero, their energies agreed within 0.13 meV per atom in nine of ten, but about one magnetic run in fifty ended in another state."}, "notes": ["A learned potential took the relaxation's first steps, and DFT finished it. No distortion of lower symmetry was looked for, except any that an order of spins or orbitals brings, so the crystal may be unstable against one.", "The values with spin–orbit coupling rest on a further run, with no atom moved and the spins started along c. All the others leave it out.", "The hull is built from a list of measured and predicted phases of these elements, in the same method. Most of those were relaxed by a learned potential and then loosely by DFT, which in a few left the potential's cell as it was.", "In our tests the cohesive energies of 22 transition metals missed by 0.4 eV per atom on average, and a compound carries its elements' errors in proportion.", "The states at the Fermi level are averaged over about 0.1 eV.", "A label such as Rh1 counts that element's sites, in the structure's order.", "The formation energy is relative to ferromagnetic fcc Ni, fcc Rh and fcc Pt.", "Our list of phases has no other structure of this formula, so none was compared.", "The magnetic orders were compared without spin–orbit coupling, which is strong on Rh, and can change which is lowest.", "r²SCAN can give a metal moments that are too large, or that the real one lacks, and can choose the wrong order."], "values": {"formation_energy_eV_per_atom": -0.045, "energy_above_hull_meV_per_atom": 18, "cohesive_energy_eV_per_atom": 5.51, "band_gap_eV": 0.0, "states_at_fermi_level_per_eV_per_atom": 1.22, "unenhanced_sommerfeld_coefficient_mJ_per_K2_per_mol_of_atoms": 2.88, "density_g_per_cm3": 16.7, "volume_Å3_per_atom": 14.26, "magnetic_order": "ferromagnetic", "kind_of_order_is_decided_in_this_method": true, "net_moment_μB_per_formula_unit": 4.48, "formation_energy_with_spin_orbit_eV_per_atom": -0.047, "band_gap_with_spin_orbit_eV": 0.0, "states_at_fermi_level_with_spin_orbit_per_eV_per_atom": 1.25, "dimensions_of_bonding": 3, "is_polar": false, "nearest_neighbours_Å": {"Ni–Pt": 2.7, "Rh–Pt": 2.7, "Rh–Rh": 2.72}, "neighbours": {"Ni": "8 Pt at 2.70 Å and 4 Rh at 2.72 Å [cuboctahedron]", "Rh1": "8 Pt at 2.70 Å and 4 Ni at 2.72 Å [cuboctahedron]", "Rh2": "4 Rh at 2.72 Å and 8 Pt (4 at 2.75 and 4 at 2.76 Å) [cuboctahedron]", "Pt": "2 Ni at 2.70 Å, 6 Rh (2 at 2.70, 2 at 2.75 and 2 at 2.76 Å) and 4 Pt at 2.72 Å [cuboctahedron]"}, "shortest_distances_of_other_pairs_Å": {"Ni–Ni": 3.84}, "lowest_mixture_of_other_formulas": [{"formula": "NiPt2", "space_group": "I4/mmm", "share_of_atoms": 0.375, "formation_energy_eV_per_atom": -0.125, "structure_is_from": "Alexandria"}, {"formula": "RhPt", "space_group": "I4_1/amd", "share_of_atoms": 0.375, "formation_energy_eV_per_atom": -0.029, "structure_is_from": "Alexandria"}, {"formula": "Rh3Pt", "space_group": "I4/mmm", "share_of_atoms": 0.25, "formation_energy_eV_per_atom": -0.023, "structure_is_from": "the Materials Project"}], "energy_above_that_mixture_meV_per_atom": 18}, "structure": {"cell": {"a": 3.842, "c": 15.461}, "sites": [["Ni", "2a", 0, 0, 0], ["Rh", "2b", 0, 0, 0.5], ["Rh", "4e", 0, 0, 0.2503], ["Pt", "8g", 0, 0.5, 0.1225]], "relaxed_in": "r²SCAN", "before_relaxation": {"source": "a calculated one from the Alexandria database", "space_group": "I4/mmm", "cell": {"a": 3.882, "c": 15.553}, "sites": [["Ni", "2a", 0, 0, 0], ["Rh", "2b", 0, 0, 0.5], ["Rh", "4e", 0, 0, 0.2509], ["Pt", "8g", 0, 0.5, 0.1226]]}}, "run_times": {"relaxation_and_ground_state": ["The learned potential PET-OMat, first guess at the structure, which DFT may not use (8 atoms): 6 s on 4 vCPUs (AMD EPYC).", "r²SCAN single point, 18 runs: from 11 s (8 atoms, 72 k-points, spin-polarised) to 44 s (16 atoms, 196 k-points, spin-polarised, light settings) on 4 vCPUs (AMD EPYC), summing to 7.5 min.", "r²SCAN single point, 7 runs (spin-polarised): from 19 s (16 atoms, 200 k-points, light settings) to 78 s (32 atoms, 128 k-points, light settings) on 16 vCPUs, summing to 3.6 min.", "r²SCAN relaxation, 5 runs (spin-polarised): from 13 s (8 atoms, 400 k-points, 5 steps) to 50 s (16 atoms, 392 k-points, 4 steps) on 16 vCPUs (AMD EPYC), summing to 2.5 min.", "r²SCAN single point with band energies (8 atoms, 784 k-points, bands at 172 k-points, spin-polarised): 20 s on 16 vCPUs (AMD EPYC).", "r²SCAN single point with density of states (8 atoms, 243 k-points, 1,944-point k-mesh for the density of states, spin-polarised): 15 s on 16 vCPUs (AMD EPYC).", "r²SCAN+SOC single point with density of states (8 atoms, 243 k-points, 1,944-point k-mesh for the density of states): 48 s on 16 vCPUs (AMD EPYC).", "Together these used 2.5 vCPU-hours."]}}